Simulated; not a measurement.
{"formula": "Mn7Co", "space_group": "Im-3m", "property": "magnetic moments under pressure", "method": {"name": "r²SCAN, from cells of slightly less and more volume with the shape and atoms relaxed, at 0 K", "program": "dft", "known_error": "In our tests of r²SCAN on three strongly magnetic metals, the net moment's fall with pressure was within 12% of the measured one in two of them, but three times too small in YFe₂, and in 29 crystals whose d ln m/d ln V was 1 or more, another meta-GGA found no magnetic order in half, and typically differed by a factor of two in the rest."}, "notes": ["r²SCAN can give V, Cr or Mn moments that are too large, or that the real metal lacks, and may then make it far too soft. In one test, on ten metals in which a third or more of the atoms were of those elements and had at least 1 μB, three bulk moduli were 24 to 43% below the measured ones, and the rest within 18%.", "The remaining notes are on the crystal's structure and ground state.", "r²SCAN puts the magnetic metals Cr, Fe and Co too low in energy beside many of their compounds, so one that has been made can seem unstable, most of all where that element is among its competing phases.", "A non-collinear magnetic order, of which none was calculated, may be lower.", "r²SCAN can give a metal moments that are too large, or that the real one lacks, and can choose the wrong order.", "r²SCAN's large moments on Mn made several metals' volumes over 5% too large in our tests."], "caution": "The crystal's structure or ground state is in some doubt; see the notes after the results.", "structure": {"cell": {"a": 6.062}, "sites": [["Mn", "6b", 0, 0.5, 0.5], ["Mn", "8c", 0.25, 0.25, 0.25], ["Co", "2a", 0, 0, 0]], "relaxed_in": "r²SCAN", "starting_structure": "a calculated one from the Alexandria database"}, "values": {"log_moment_slope_with_log_volume": 0.66, "hydrostatic_bulk_modulus_GPa": 89.4}, "ground_state": {"method": "r²SCAN", "program": "dft", "energy_above_hull_meV_per_atom": 66, "magnetic_order": "ferrimagnetic"}, "notes_on_the_results": {"notes": ["With 2% less and more volume (steps of 0.02 in ln V), and the shape and atoms relaxed, in the same magnetic order, the pressure changes by +1.85 and −1.72 GPa, which is a bulk modulus of 89.4 GPa.", "The integral of the spin density's size, which is 3.61 μB per atom, changes by −1.36% when squeezed and by +1.29% when stretched, so d ln m/d ln V is 0.66. The net moment changes by −0.019 and +0.011 μB per formula unit.", "The remaining notes are on the crystal's structure and ground state.", "The crystal's relaxation moved far from the starting structure.", "The crystal's relaxation began in space group Fm-3m with 8 atoms in the primitive cell, and didn't keep that symmetry."]}, "run_times": {"this_property": ["r²SCAN relaxation in a fixed cell, 3 runs (8 atoms, 10×10×10 k-mesh, spin-polarised, 1 step): 7 to 9 s each on 16 vCPUs (AMD EPYC), summing to 24 s."]}}